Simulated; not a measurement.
{"formula": "LiBeB14", "space_group": "Imma", "property": "band gap", "method": {"name": "HSE06, without phonons or spin–orbit coupling", "program": "dft", "known_error": "In our tests HSE06 closed several narrow gaps, of up to 0.3 eV, and an optical one of 0.75 eV. A zero can also be false where the real crystal has a lower symmetry."}, "structure": {"cell": {"a": 5.722, "b": 10.193, "c": 8.091}, "sites": [["Li", "4e", 0, 0.25, 0.6491], ["Be", "4c", 0.25, 0.25, 0.25], ["B", "8h", 0, 0.0887, 0.1688], ["B", "8h", 0, 0.161, 0.3723], ["B", "8h", 0, 0.1674, 0.9674], ["B", "16j", 0.1608, 0.0627, 0.8362], ["B", "16j", 0.2488, 0.0812, 0.4551]], "relaxed_in": "r²SCAN", "starting_structure": "a calculated one from the Alexandria database"}, "values": {"band_gap_eV": 0.0}, "ground_state": {"method": "r²SCAN", "program": "dft", "energy_above_hull_meV_per_atom": 7, "band_gap_eV": 0.0, "magnetic_order": "none"}, "notes_on_the_results": {"notes": ["The remaining notes are on the crystal's structure and ground state.", "The ground state's Fermi level lies about 0.6 eV below a gap of about 1.6 eV, with 2 holes between them for every 32 atoms."]}, "run_times": {"this_property": ["HSE06 single point with band energies (32 atoms, 75 k-points, bands at 10 k-points): 28 s on 16 vCPUs (Intel Xeon)."]}}